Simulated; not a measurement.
{"series": "Capture at the levels of Mg_Hf–Y_Zr in Hf₀.₅Zr₀.₅O₂ in hafnia's polar orthorhombic form, with Hf and Zr in alternate (001) planes", "what_changes": "the charge", "about": "These values are gathered from the members' own records, and the series may have further members that aren't given here. A pair of members is compared in the methods that have both. The methods disagree on it if two put it in opposite orders, each by more than any stated margin, and it's otherwise too close to tell if one is within that margin. Signs are counted likewise. A percentage is null where the mean size is within the margin. Agreement between methods doesn't show that they're right.", "quantities": [{"quantity": "the level above the valence band, in eV", "methods_and_checks": ["DFT, in supercells of 120 to 224 sites, with the screened hybrid HSE06, r²SCAN with 1/ε∞ of exact exchange (DD-r²SCAN), the middle-range hybrid HISS and plain r²SCAN. Each has its own band edges and its own curves, along the line between the two charges' minima. A small v is a vacancy. HSE06's levels passed their lab check, missing 55 measured ones, mostly in Si, Ge and GaN, by 0.13 eV on average (10% of the gap), while HISS's and r²SCAN's failed it. HSE06's differences within a host missed by 0.14 eV, nearly their own mean size, its only three in oxides were about 0.4 eV too shallow, and no gate oxide or silicon nitride was checked."], "members": [{"member": "(+1/0)", "note": "Its own record has further notes. It's outside the gap in r²SCAN. The search for starts, in HSE06 or r²SCAN, met a state well under its own lowest Mg_Hf–Y_Zr(+1), at this charge or another, in which the host had rearranged further or another defect had formed. That state wasn't taken as a start. The search for starts, in HSE06 or r²SCAN, met a state well under its own lowest Mg_Hf–Y_Zr(0), at this charge or another, in which the host had rearranged further or another defect had formed. That state wasn't taken as a start.", "HSE06": 0.7, "HISS": 1.11, "r²SCAN": -0.07}, {"member": "(-1/-2)", "note": "-2 is never the stable charge. Its own record has further notes. Its -1 is a form that was reached from a neighbouring charge, 0.29 eV (5% of the gap) under the search's, and other members may have such a form uncounted.", "HSE06": 1.66, "DD-r²SCAN": 1.76, "HISS": 2.12, "r²SCAN": 0.62}]}, {"quantity": "the mean of the two charges' relaxation energies, in eV", "methods_and_checks": ["DFT, in supercells of 120 to 224 sites, with the screened hybrid HSE06, r²SCAN with 1/ε∞ of exact exchange (DD-r²SCAN), the middle-range hybrid HISS and plain r²SCAN. Each has its own band edges and its own curves, along the line between the two charges' minima. A small v is a vacancy. These missed their lab check: 20 in HSE06, mostly in GaN, were too large by 0.17 eV on average (53% of their mean), as an offset and not a factor, though changes within a host were good to 28%."], "members": [{"member": "(+1/0)", "note": "Its own record has further notes. HSE06's, DD-r²SCAN's, HISS's and r²SCAN's rest on an extended curve.", "HSE06": 1.56, "DD-r²SCAN": 1.62, "HISS": 1.75}, {"member": "(-1/-2)", "note": "-2 is never the stable charge. Its own record has further notes. Its -1 is a form that was reached from a neighbouring charge, 0.29 eV (5% of the gap) under the search's, and other members may have such a form uncounted. HSE06's, DD-r²SCAN's, HISS's and r²SCAN's rest on an extended curve. In r²SCAN the relaxation energy of Mg_Hf–Y_Zr(-1) is from a calculated point that the curves leave out, where the carrier has partly spread.", "HSE06": 3.58, "DD-r²SCAN": 3.7, "HISS": 4.3}]}, {"quantity": "the classical barrier to capturing an electron, in eV, where the level is in the gap and the curves give one under 2.5", "methods_and_checks": ["DFT, in supercells of 120 to 224 sites, with the screened hybrid HSE06, r²SCAN with 1/ε∞ of exact exchange (DD-r²SCAN), the middle-range hybrid HISS and plain r²SCAN. Each has its own band edges and its own curves, along the line between the two charges' minima. A small v is a vacancy. These missed their lab check: half of 16 in HSE06 were 0.12 to 2.3 eV where the measured activation energy is under 0.09, so a high one doesn't show that the real capture is slow."], "members": [{"member": "(+1/0)", "note": "Its own record has further notes. HSE06's is 1.2 to over 2.5, by where the extension begins. DD-r²SCAN's and HISS's rest on an extended curve. In HSE06 the range of the electron's barrier includes an extension from a point at which two orbitals seem to mix, which tends to be too high."}, {"member": "(-1/-2)", "note": "-2 is never the stable charge. Its own record has further notes. Its -1 is a form that was reached from a neighbouring charge, 0.29 eV (5% of the gap) under the search's, and other members may have such a form uncounted. HSE06's, DD-r²SCAN's, HISS's and r²SCAN's rest on an extended curve.", "HSE06": 0.03, "DD-r²SCAN": 0.0, "HISS": 0.05, "r²SCAN": 0.01}]}, {"quantity": "the classical barrier to capturing a hole, in eV, where the level is in the gap and the curves give one under 2.5", "methods_and_checks": ["DFT, in supercells of 120 to 224 sites, with the screened hybrid HSE06, r²SCAN with 1/ε∞ of exact exchange (DD-r²SCAN), the middle-range hybrid HISS and plain r²SCAN. Each has its own band edges and its own curves, along the line between the two charges' minima. A small v is a vacancy. These missed their lab check: half of 16 in HSE06 were 0.12 to 2.3 eV where the measured activation energy is under 0.09, so a high one doesn't show that the real capture is slow."], "members": [{"member": "(+1/0)", "note": "Its own record has further notes. HSE06's, DD-r²SCAN's and HISS's rest on an extended curve.", "DD-r²SCAN": 0.05, "HISS": 0.05}, {"member": "(-1/-2)", "note": "-2 is never the stable charge. Its own record has further notes. Its -1 is a form that was reached from a neighbouring charge, 0.29 eV (5% of the gap) under the search's, and other members may have such a form uncounted. r²SCAN's rests on an extended curve."}]}]}